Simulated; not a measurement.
{"formula": "Ba2LaMoO6", "space_group": "C2/m", "property": "band gap", "method": {"name": "HSE06, without phonons or spin–orbit coupling", "program": "dft", "known_error": "In our one test on a magnet of a 4d or 5d metal HSE06's gap was about 2 eV wider than the measured one, and in 44 magnetic insulators of 3d metals it missed by 0.7 eV on average."}, "notes": ["Those differ slightly, which adds to the error of any difference between the runs, and can by itself fail a check.", "Whether the gap is direct is judged in the zone of the magnetic cell, which is twice as large as the crystal's primitive cell and folds its bands.", "An atomic sphere holds only a third to three quarters of a 4d or 5d ion's spin.", "The remaining notes are on the crystal's structure and ground state.", "The gap in r²SCAN+U may be too narrow, but a U on Mo or W can also open a gap in a crystal that is really a metal.", "r²SCAN+U can choose the wrong magnetic order, or give one to a crystal that really has none.", "A U can give moments to a compound with one d electron that really has none, as it does the metal SrVO₃, and VO₂, whose ions really pair."], "caution": "Some of these results are doubtful; see the notes after them.", "structure": {"cell": {"a": 10.435, "b": 6.107, "c": 6.168, "beta": 125.54}, "sites": [["Ba", "4i", 0.2471, 0, 0.7376], ["La", "2a", 0, 0, 0], ["Mo", "2d", 0, 0.5, 0.5], ["O", "4i", 0.2807, 0, 0.2126], ["O", "8j", 0.0385, 0.2666, 0.3105]], "relaxed_in": "r²SCAN+U (U = 2.7 eV on Mo)", "starting_structure": "a calculated one, made by putting other elements into a structure from the Materials Project or the Crystallography Open Database and relaxing it with the learned potential PET-OMat"}, "values": {"band_gap_eV": 1.4, "gap_type": "indirect", "least_direct_gap_eV": 1.45, "sizes_of_the_largest_moments_within_atomic_spheres_μB": {"Mo": 0.5}}, "ground_state": {"method": "r²SCAN+U", "program": "dft", "energy_above_hull_meV_per_atom": 16, "band_gap_eV": 1.09, "magnetic_order": "antiferromagnetic"}, "notes_on_the_results": {"notes": ["HSE06 can hold up moments and open a false gap in a compound of a 4d or 5d metal that is really a metal, as many ruthenates and molybdates are."]}, "run_times": {"this_property": ["HSE06 single point with band energies (20 atoms, 24 k-points, bands at 7 k-points, spin-polarised): 81 s on 16 vCPUs (AMD EPYC).", "PBEsol+U single point, 2 runs (20 atoms, 8 k-points, spin-polarised): 12 s each on 4 vCPUs (AMD EPYC).", "PBEsol+U search for the lowest filling of the orbitals (20 atoms, 8 k-points, spin-polarised, light settings): 97 s on 4 vCPUs (AMD EPYC).", "HSE06 single point with band energies (20 atoms, 24 k-points, bands at 7 k-points, spin-polarised): 9.8 min on 16 vCPUs (AMD EPYC).", "Together these used 3.1 vCPU-hours."]}}